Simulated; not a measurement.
{"formula": "Fe2SiO4", "space_group": "R-3", "property": "band gap", "method": {"name": "HSE06, without phonons or spin–orbit coupling", "program": "dft", "known_error": "In our tests on 44 magnetic insulators of 3d metals, HSE06 missed the measured gap, mostly an edge of absorption, by 0.7 eV on average, and was usually too wide."}, "notes": ["Those differ slightly, which adds to the error of any difference between the runs, and can by itself fail a check.", "Whether the gap is direct is judged in the zone of the magnetic cell, which is twice as large as the crystal's primitive cell and folds its bands.", "Excitations within a partly filled d shell can absorb light far below this gap.", "The remaining notes are on the crystal's structure and ground state.", "The measured crystal that matches it was made under high pressure, and may be only metastable at normal pressure.", "A real form can lie above another if it is made at high pressure or temperature. DFT can also misrank two forms, as r²SCAN puts rutile above anatase, and hcp Co above bcc.", "r²SCAN+U can choose the wrong magnetic order, or give one to a crystal that really has none.", "With a U, an order of the d orbitals can distort a crystal far more than it really does."], "caution": "The crystal's structure or ground state is in some doubt; see the notes after the results.", "structure": {"cell": {"a": 5.819, "c": 14.362}, "sites": [["Fe", "3a", 0, 0, 0], ["Fe", "9d", 0.5, 0, 0.5], ["Si", "6c", 0, 0, 0.375], ["O", "6c", 0, 0, 0.2604], ["O", "18f", 0.0243, 0.5063, 0.2529]], "relaxed_in": "r²SCAN+U (U = 2.5 eV on Fe)", "starting_structure": "a measured one from the Crystallography Open Database"}, "values": {"band_gap_eV": 3.11, "gap_type": "indirect", "least_direct_gap_eV": 3.21, "sizes_of_the_largest_moments_within_atomic_spheres_μB": {"Fe": 3.5}}, "measured": ["Measured on Fe2SiO4 (Pnma): ordered moment 4.4 μB (single crystal, for Fe, single-crystal neutron diffraction).", "Measured on Fe2SiO4 (olivine, Pnma): ordered moment 4.27 μB (for Fe, 40 K, neutron powder diffraction).", "Measured on Fe2SiO4 (olivine, Pnma): ordered moment 3.9 μB (for Fe, Fe II site, neutron diffraction)."], "ground_state": {"method": "r²SCAN+U", "program": "dft", "energy_above_hull_meV_per_atom": 16, "band_gap_eV": 2.61, "magnetic_order": "antiferromagnetic"}, "notes_on_the_results": {"notes": ["The remaining notes are on the crystal's structure and ground state.", "The crystal's structure is within 0.1 Å of space group Fd-3m.", "The crystal's relaxation began in space group Fd-3m with 14 atoms in the primitive cell, and didn't keep that symmetry.", "The crystal lies 16 meV per atom above another structure of this formula, a measured one (COD 9000469) in space group Pnma.", "The lowest calculated mixture of competing phases rests on the fitted energy of Fe, with which that metal's compounds are usually off by 0.1 eV for each of its atoms, and seldom by over 0.3. Alloys and other metal-rich compounds of Fe are left out in r²SCAN+U, and one of them might lower the mixture."]}, "run_times": {"this_property": ["HSE06 single point with band energies (28 atoms, 32 k-points, bands at 1 k-point, spin-polarised): 1.9 min on 16 vCPUs (AMD EPYC).", "PBEsol+U single point, 2 runs (28 atoms, 16 k-points, spin-polarised): 11 to 14 s each on 4 vCPUs (AMD EPYC).", "PBEsol+U search for the lowest filling of the orbitals (28 atoms, 16 k-points, spin-polarised, light settings): 2.5 min on 4 vCPUs (AMD EPYC).", "HSE06 single point with band energies (28 atoms, 32 k-points, bands at 1 k-point, spin-polarised): 6.2 min on 16 vCPUs (AMD EPYC).", "Together these used 2.4 vCPU-hours."]}}